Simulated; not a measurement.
{"formula": "CoMnCrO4", "space_group": "P4_122", "property": "magnetic ordering temperature, exchange couplings and magnons", "method": {"name": "r²SCAN linear response, with a classical Monte Carlo", "program": "The DFT code and UppASD 6.0.2", "known_error": "On insulators it came within a fifth of the measured ordering temperature for 10 of 16 in our first test, but within a quarter for only 3 of 11 in a second, where it gave 0.5 to 5 times the measured one."}, "notes": ["The spins are turned slightly, with all the electrons free to relax, and the energy is mapped on E = −Σ J e·e over pairs of unit vectors, so a positive J favours parallel spins.", "The response is on a k-mesh of 432 points, with 292 empty bands and a smearing of 0.1 eV.", "The response leaves out the U with which the crystal was relaxed.", "The Curie–Weiss temperature is much rougher than an ordering temperature, and can have the wrong sign where couplings compete.", "The remaining notes are on the crystal's structure and ground state.", "In our tests on oxides, the gap in r²SCAN with a U missed measured ones by 0.5 eV on average, and was about as often too wide as too narrow.", "r²SCAN+U can choose the wrong magnetic order, or give one to a crystal that really has none."], "structure": {"cell": {"a": 5.831, "c": 8.71}, "sites": [["Co", "4c", 0.2479, 0.2479, 0.375], ["Mn", "4a", 0, 0.252, 0], ["Cr", "4b", 0.5, 0.2507, 0], ["O", "8d", 0.0291, 0.247, 0.7519], ["O", "8d", 0.2476, 0.4813, 0.9826]], "relaxed_in": "r²SCAN+U (U = 2.3 eV on Co, 1.7 eV on Mn and 1 eV on Cr)", "starting_structure": "a calculated one from the Open Quantum Materials Database"}, "values": {"curie_temperature_K": null}, "ground_state": {"method": "r²SCAN+U", "program": "dft", "energy_above_hull_meV_per_atom": 18, "magnetic_order": "ferrimagnetic"}, "notes_on_the_results": {"notes": ["Since this calculation closes the gap, none of the figures below is given as a value.", "In this calculation it is a metal, although the ground state has a gap, so what follows are a metal's couplings and may be far from the insulator's. Its spins are Co 2.87, Mn 3.94 and Cr 2.92 μB, with what they induce around them.", "The chief couplings in meV, each with the first atom's number of such neighbours and how their spins lie: Mn–Cr −14.1 (2 at 2.92 Å, parallel), +2.5 (2 at 2.99 Å, parallel); Cr–Cr −3.1 (2 at 2.99 Å, parallel); Mn–Mn −2.8 (2 at 3.01 Å, parallel); Co–Mn −15.6 (2 at 3.43 Å, opposed), −10.6 (2 at 3.43 Å, opposed), −13.9 (2 at 3.57 Å, opposed); Co–Cr −13.0 (2 at 3.44 Å, opposed), −8.8 (2 at 3.44 Å, opposed), −6.4 (2 at 3.58 Å, opposed).", "All of one atom's couplings add up to: Co +137, Mn +58.8, Cr +31.9 meV. In such a sum each counts as positive where it favours this order. The model fades them out between 7 and 14 Å, and each sum is of the faded ones, though the chief couplings are given whole. In the model, parallel spins lie 93 meV per spin above this order, with the structure held.", "In the model this order is stable against every small turn, so no spiral, canting or other order lies lower.", "In a classical Monte Carlo (UppASD) it orders at 245 K, against 342 K in mean field. The Curie–Weiss temperature is −411 K. In a ferrimagnet the Curie–Weiss temperature describes only the susceptibility far above the transition, and says little about the transition itself.", "Magnons, by UppASD's linear spin-wave theory without anisotropy: their band is 96 meV wide, and the stiffness D of ħω = Dq² is 261 meV Å². That is an exchange stiffness A of 5.7 pJ/m. The higher magnons would be broadened by the electrons' spin flips."]}, "run_times": {"this_property": ["r²SCAN single point (28 atoms, 75 k-points, spin-polarised, light settings): 76 s on 4 vCPUs (AMD EPYC).", "r²SCAN single point with exchange couplings (28 atoms, 432 k-points, spin-polarised): 3.0 h on 32 vCPUs (AMD EPYC).", "UppASD, classical Heisenberg Monte Carlo temperature scan with the model's ground state and spin waves (12 spins and 2,820 couplings per cell, supercells of some thousands of spins): 23 s on 16 vCPUs (AMD EPYC).", "Together these used 96 vCPU-hours."]}}